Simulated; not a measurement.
{"formula": "SrAu2S2", "space_group": "I4_1/amd", "property": "point defect", "of": {"defect": "Mn on Sr's site"}, "method": {"name": "r²SCAN+rVV10 supercell at one k-point, searched from several starting structures in PBEsol, corrected for its size, and set against HSE06's band edges", "program": "VASP 6.6.1, with our DFT code for the band edges and the permittivity, and pydefect 0.10.1 for the correction", "known_error": "Twenty-nine levels of Ti to Cu, nearly all in tetrahedral semiconductors, were 0.2 eV from measured ones on average, but both in gaps of over 3.5 eV were 0.8 too high; formation energies were 0.5 eV off for Schottky and Frenkel pairs, nearly all in halides, and a like calculation of neutral oxygen vacancies was 0.8 eV off."}, "notes": ["Charges from +3 to −3 were calculated, in a supercell of 50 atoms whose images lie 11.6 Å apart. There, at one mean-value k-point, away from Γ, VASP relaxed 46 defect structures with PBEsol, and then, with r²SCAN+rVV10, the best at each charge that the defect held. A relaxation stops, often at its first step in the second functional, once it is predicted to gain under 4 meV more in the first or 8 meV in the second, and that gain is counted. One that runs out of steps may have up to 50 meV left. The size correction (after Kumagai and Oba) uses a static permittivity of 10.6 to 13.2 by axis.", "The remaining notes are on the crystal's structure and ground state.", "The gap in r²SCAN+rVV10 is typically 20 to 30% too narrow, by our tests.", "With spin–orbit coupling a gap in r²SCAN+rVV10 is usually too narrow, so it needn't be nearer the real one than the gap without."], "caution": "Some of these results are doubtful; see the notes after them.", "structure": {"origin_choice": 2, "cell": {"a": 6.139, "c": 12.59}, "sites": [["Sr", "4a", 0, 0.75, 0.125], ["Au", "8d", 0, 0, 0.5], ["S", "8e", 0, 0.25, 0.1123]], "relaxed_in": "r²SCAN+rVV10", "starting_structure": "a calculated one, made by putting other elements into a structure from the Materials Project or the Crystallography Open Database and relaxing it with the learned potential PET-OMat"}, "values": {"host_band_gap_eV": 2.43, "stable_charges": [1, 0], "transition_levels": [{"charges": "+1/0", "above_valence_band_eV": 0.27, "below_conduction_band_eV": 2.15}], "formation_energy_with_fermi_level_at_valence_band_top_eV": {"+2": 1.49, "+1": 0.96, "0": 1.23, "-1": 3.98, "-2": 6.89, "-3": 9.16}, "formation_energy_with_fermi_level_in_mid_gap_eV": 1.23, "growth_for_these_energies": {"favours_the_defect": "most", "chemical_potentials_from_elements_at_0_K_eV": {"Mn": -2.03, "Sr": -4.8}, "in_equilibrium_with": ["the phases into which the crystal would decompose, in its place", "solid AuS from our own calculations", "solid SrS from the Materials Project", "solid MnAuS₂ (structure by analogy)"]}, "unpaired_electrons": {"+1": 4, "0": 5}, "capture_of_a_carrier": {"charge_before": 1, "captures": "electron", "zero_phonon_line_eV": 2.15, "relaxation_energy_eV": 0.57, "mean_phonon_energy_meV": 21, "huang_rhys_factor": null, "classical_barrier_to_nonradiative_capture_eV": null, "emission_peak_if_radiative_eV": 1.58, "emission_width_at_300_K_eV": 0.42}}, "ground_state": {"method": "r²SCAN+rVV10", "program": "our DFT code", "energy_above_hull_meV_per_atom": 6, "magnetic_order": "none"}, "notes_on_the_results": {"notes": ["Aligned by the mean electrostatic potential, HSE06's valence-band top lies 0.41 eV below r²SCAN+rVV10's, and its conduction-band bottom 0.23 eV above r²SCAN+rVV10's, whose gap is 1.79 eV with the supercell's settings. These values leave out spin–orbit coupling, which narrows the ground state's gap by 0.19 eV. Unless it is said below, a deep level stays put while those edges move, so its depth changes by that edge's shift.", "No negative state was found to be stable in the gap (though the crossing (0/−1) lies only 0.33 eV inside the conduction band).", "At a charge of +1, with four unpaired electrons and 92% of the atoms' spin on one Mn, it has 6 S at 2.47 to 3.11 Å, where Sr had 6 S at 2.99 to 3.07 Å. At a charge of 0, with five unpaired electrons and 96% of the atoms' spin on one Mn, it has 5 S at 2.59 to 2.81 Å, where Sr had 6 S at 2.99 to 3.07 Å (of which 1 S is now 3.28 Å away), and lies 0.3 Å off the site.", "These energies put the crystal 6 meV per atom above its competing phases of other formulas, which is within the functional's error, so it is taken as level with them, which narrows the chemical potentials' range or fixes them.", "At a charge of +1 the defect can capture an electron from the conduction-band bottom, which frees 2.15 eV. The atoms then move, by 11.2 amu^½ Å in mass-weighted distance, and give 0.57 eV to phonons, so the emission peaks at 1.58 eV. Of that relaxation, 0.13 eV is the correction for the cell's size, mostly for the ions' polarisation beyond it. The motion and its forces are only those within the cell. By the forces that set off that motion, the phonons' mean energy is 21 meV. That makes the band 0.26 eV wide at half its height in the cold, and 0.42 eV at 300 K. The classical barrier to capture and the Huang–Rhys factor are too sensitive to the small forces that were left on the initial structure to be given. Any error in HSE06's gap passes into these energies. Stiff modes rule the phonons' mean energy, and far softer ones the atoms' motion, so a Huang–Rhys factor made from that energy couldn't be trusted. This isn't the light of a transition within Mn's own d or f shells, which wasn't calculated. In our tests in GaN, this method's emission peaks were 0.15 to 0.9 eV too low.", "At a charge of −3 at least one starting structure didn't settle, or rearranged the whole cell, and is left out. Where Mn has a partly filled d or f shell, its levels are less sure, since r²SCAN misplaces such a shell.", "With the Fermi level at the valence-band top, the formation energy is 5.01 eV at a charge of +3. By these runs that charge is never stable, and in a larger cell the defect may not keep it.", "Elemental Mn is taken as antiferromagnetic, body-centred cubic δ-Mn. That came out below α-Mn, the real form at room temperature, in the collinear magnetic orders that we calculated.", "At a charge of +2, where it isn't stable, the last carriers may be the band's own, which only so small a cell holds near the defect. The level (+1/0) lies inside r²SCAN's own valence band, and would leave the gap if it moved with that edge to HSE06's. Only the nearest neighbours are listed, so longer bonds may be left out. HSE06 often makes so wide a gap too narrow, by a few tenths of an eV or, in the widest, by over 2 eV, so levels may lie further from one edge or both than is given, and one just inside the true gap may be missed. The edges' error also passes into the formation energies of charged states, and of those with a shallow or localised carrier."]}, "run_times": {"this_property": ["Our DFT code, r²SCAN single point, 2 runs (10 atoms): 11 s (36 k-points) and 11 s (144 k-points) on 4 vCPUs (AMD EPYC).", "Our DFT code, r²SCAN single point with band energies, 2 runs (10 atoms, 36 k-points): 9 s (bands at 19 k-points) and 16 s (bands at 49 k-points) on 4 vCPUs (AMD EPYC).", "Our DFT code, HSE06 single point with band energies (10 atoms, 75 k-points, bands at 2 k-points): 58 s on 16 vCPUs (AMD EPYC).", "Our DFT code, r²SCAN single point with band energies (10 atoms, 75 k-points, bands at 4 k-points): 7 s on 4 vCPUs (AMD EPYC).", "Our DFT code, r²SCAN DFPT Γ-point phonons, permittivity and Born charges with their ground state (10 atoms, 75 k-points, further k-points of its own for the field's response): 44 s on 16 vCPUs (AMD EPYC).", "pydefect, finite-size charge corrections, 49 runs: 1 to 3 s each on 4 vCPUs, summing to 99 s.", "Its runs, timed or not, include those on the perfect crystal, and any on an element, but not those behind its hull of competing phases."]}}